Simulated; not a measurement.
{"formula": "YPtGa2", "space_group": "Cmcm", "property": "plasma frequency and Fermi velocity", "method": {"name": "r²SCAN", "program": "The DFT code and BoltzTraP2 26.3.1", "known_error": "In our tests on 28 metals, its plasma frequencies missed the measured ones by 13% in the median and were mostly too high, most of all in the magnets Fe and FeSn, at 1.7 and 2.6 times the measured."}, "notes": ["BoltzTraP2 interpolated the bands from 630 irreducible k-points. The sums over the Fermi surface are at 300 K, without spin–orbit coupling. The plasma frequency is Drude's, unscreened. All electrons are taken to have one mean free path λ, which isn't calculated. Correlations that make electrons heavier are left out."], "structure": {"cell": {"a": 4.364, "b": 10.134, "c": 6.627}, "sites": [["Y", "4c", 0, 0.0859, 0.25], ["Pt", "4c", 0, 0.7971, 0.25], ["Ga", "8f", 0, 0.3695, 0.0536]], "relaxed_in": "r²SCAN", "starting_structure": "a calculated one from the Alexandria database"}, "values": {"plasma_frequency_eV": 4.36, "rms_fermi_velocity_1e5_m_per_s": 6.21, "resistivity_times_mean_free_path_1e-16_ohm_m2": 17.0, "lowest_plasma_frequency_eV": 3.87, "highest_plasma_frequency_eV": 5.02, "resistivity_times_mean_free_path_along_best_axis_1e-16_ohm_m2": 12.7, "resistivity_times_mean_free_path_along_worst_axis_1e-16_ohm_m2": 20.8}, "ground_state": {"method": "r²SCAN", "program": "dft", "energy_above_hull_meV_per_atom": 0, "magnetic_order": "none"}, "notes_on_the_results": {"notes": ["The plasma frequency is 5.02 eV along a, 4.12 along b and 3.87 along c, with a root mean square of 4.36. On their own k-mesh, these sums have 0.35 states per eV and atom at the Fermi level.", "The resistivity times λ is 12.7 × 10⁻¹⁶ Ω m² along a, 19.9 along b and 20.8 along c, with a harmonic mean of 17.0."]}, "run_times": {"this_property": ["r²SCAN single point with band energies (8 atoms, 288 k-points, bands at 108 k-points): 15 s on 4 vCPUs (AMD EPYC).", "r²SCAN single point with band energies, 4 runs (8 atoms, 288 k-points): from 12 s (bands at 320 k-points) to 15 s (bands at 630 k-points) on 16 vCPUs (AMD EPYC), summing to 54 s.", "BoltzTraP2, band interpolation and Boltzmann transport, 3 runs (8 atoms): from 6 s (4 bands, 108 irreducible k-points) to 13 s (5 bands, 630 irreducible k-points) on 4 vCPUs (Intel Xeon), summing to 27 s.", "Together these used 17 vCPU-minutes."]}}